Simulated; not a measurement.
{"formula": "GeTa3(PO4)6", "space_group": "R3", "property": "electronic permittivity and Born charges", "method": {"name": "HSE06 perturbation theory, with the ions held, on the structure from r²SCAN, in its magnetic order", "program": "dft", "known_error": "In our tests of HSE06 on 15 magnetic insulators, beside four in which it gave no value or didn't finish, the electronic permittivity was typically 6% from the measured one, and no crystal's mean error was much over 10%, except in two compounds of Eu, whose values were 20 and 51% too high, but no tested crystal had a moment on a 4d or 5d metal."}, "notes": ["The indices and the reflectance, at normal incidence, hold well below the gap and above the vibrations, and the polarisability is by Clausius and Mossotti's relation. A single permittivity is a mean over directions, and the single index and the reflectance follow from the mean electronic permittivity. The principal indices are listed lowest first, and the birefringence is their spread.", "Tensors have x along a and y in the plane of a and b, and a Born tensor is that of the atom at its site's listed position, with a row for each direction of the field. An element's sites are numbered in the structure's order.", "The structure's stability wasn't tested in HSE06.", "The values leave out spin–orbit coupling.", "The remaining notes are on the crystal's structure and ground state.", "The magnetic orders were compared without spin–orbit coupling, which is strong on Ta, and can change which is lowest.", "r²SCAN can choose the wrong magnetic order, or give one to a crystal that really has none."], "caution": "Some of these results are doubtful; see the notes after them.", "values": {"electronic_permittivity": 3.57, "refractive_index": 1.89, "principal_refractive_indices": [1.771, 1.771, 2.107], "birefringence": 0.336, "reflectance_below_the_gap": 0.095, "electronic_polarisability_Å3_per_formula_unit": 51.3, "electronic_permittivity_tensor": [[3.14, 0, 0], [0, 3.14, 0], [0, 0, 4.44]], "born_charges_e": [{"site": "Ge", "mean": 4.76, "tensor": [[4.81, 0.41, 0], [-0.41, 4.81, 0], [0, 0, 4.66]]}, {"site": "Ta1", "mean": 6.77, "tensor": [[6.96, 0.41, 0], [-0.41, 6.96, 0], [0, 0, 6.38]]}, {"site": "Ta2", "mean": 7.27, "tensor": [[6.78, -0.36, 0], [0.36, 6.78, 0], [0, 0, 8.25]]}, {"site": "Ta3", "mean": 5.32, "tensor": [[5.76, 0.31, 0], [-0.31, 5.76, 0], [0, 0, 4.44]]}, {"site": "P1", "mean": 4.74, "tensor": [[4.68, -0.48, 0.07], [0.07, 4.85, 0.63], [3.3, 1.38, 4.68]]}, {"site": "P2", "mean": 3.66, "tensor": [[4.57, -0.52, 0.01], [-0.13, 4.4, 0.32], [1.5, 0.35, 2.02]]}, {"site": "O1", "mean": -2.2, "tensor": [[-1.46, 0.86, 0.47], [1.27, -3.68, -1.12], [0.86, -1.56, -1.46]]}, {"site": "O2", "mean": -1.72, "tensor": [[-1.56, 0.96, 0.93], [0.67, -2.43, -1.44], [-0.26, 0.16, -1.17]]}, {"site": "O3", "mean": -2.46, "tensor": [[-2.32, 1.44, -0.92], [1.23, -2.92, 0.89], [-1.92, 3.0, -2.13]]}, {"site": "O4", "mean": -1.92, "tensor": [[-1.42, 0.41, -0.45], [0.3, -2.11, 0.84], [-0.68, 0.65, -2.24]]}, {"site": "O5", "mean": -2.7, "tensor": [[-3.97, 0.56, -1.41], [0.41, -1.16, 0.07], [-3.64, 0.31, -2.98]]}, {"site": "O6", "mean": -1.45, "tensor": [[-1.56, -0.55, -0.65], [-0.46, -1.81, -0.94], [0.13, 0.3, -1.0]]}, {"site": "O7", "mean": -2.17, "tensor": [[-2.96, -0.06, -1.93], [-0.11, -1.09, -0.08], [-1.17, 0.41, -2.47]]}, {"site": "O8", "mean": -1.81, "tensor": [[-1.5, -0.67, -0.25], [-0.78, -2.77, -0.59], [-0.56, -0.78, -1.15]]}]}, "structure": {"cell": {"a": 8.588, "c": 21.866}, "sites": [["Ge", "3a", 0, 0, -0.0011], ["Ta", "3a", 0, 0, 0.2154], ["Ta", "3a", 0, 0, 0.4975], ["Ta", "3a", 0, 0, 0.712], ["P", "9b", 0.0097, 0.7293, 0.1015], ["P", "9b", 0.0154, 0.2994, 0.6067], ["O", "9b", -0.0057, 0.1881, 0.2636], ["O", "9b", 0.0286, 0.2033, 0.5491], ["O", "9b", 0.049, 0.8307, 0.76], ["O", "9b", 0.0605, 0.8574, 0.0473], ["O", "9b", 0.1646, 0.6918, 0.1106], ["O", "9b", 0.1595, 0.4557, 0.328], ["O", "9b", 0.1561, 0.6746, 0.8274], ["O", "9b", 0.1942, 0.4711, 0.6146]], "relaxed_in": "r²SCAN", "starting_structure": "a guess, made by putting other elements into another crystal's structure, and relaxing or resizing it with learned potentials"}, "ground_state": {"method": "r²SCAN", "program": "dft", "energy_above_hull_meV_per_atom": 7, "magnetic_order": "ferromagnetic"}, "notes_on_the_results": {"notes": ["Where the gap without exact exchange is narrow or closed, as it is here, HSE06's electronic permittivity can be far off.", "The remaining notes are on the crystal's structure and ground state.", "Without a U, the gap in r²SCAN of a compound with moments on an open d shell can be several times too narrow."]}, "run_times": {"this_property": ["HSE06 single point (34 atoms, 16 k-points, spin-polarised): 80 s on 16 vCPUs (Intel Xeon).", "HSE06 DFPT permittivity and Born charges with their ground state (34 atoms, 16 k-points, further k-points of its own for the field's response, spin-polarised): 19 min on 32 vCPUs (Intel Xeon).", "Together these used 11 vCPU-hours."]}}